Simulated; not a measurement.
{"formula": "YZr3", "space_group": "Pmmn", "property": "Bader charges", "method": {"name": "r²SCAN, with Bader's analysis of the density", "program": "our DFT code", "known_error": "In our tests on over 100 crystals, our DFT code's and VASP's mean charges of an element differed by 0.01 e in the median, and by about 0.3 e at most, in perchlorates, where our DFT code's match a calculation with all the electrons."}, "notes": ["A Bader charge is not an oxidation state: in a salt it's usually smaller, and in an alloy it also counts how the atoms share the space.", "Our own script averages the atoms' charges, and gives any maximum of the density on a bond between two like atoms of a non-metal or metalloid to those atoms.", "Electrons between the atoms, as in an electride, count as an atom's unless the density has a maximum there."], "structure": {"origin_choice": 2, "cell": {"a": 5.217, "b": 6.683, "c": 5.819}, "sites": [["Y", "2a", 0.25, 0.25, 0.1565], ["Zr", "2b", 0.25, 0.75, 0.1889], ["Zr", "4e", 0.25, 0.0052, 0.6588]], "relaxed_in": "r²SCAN", "starting_structure": "a calculated one from the Open Quantum Materials Database"}, "values": {"mean_charges_e": {"Y": 1.13, "Zr": -0.38}, "mean_basin_volumes_Å3": {"Y": 18.4, "Zr": 27.7}}, "ground_state": {"method": "r²SCAN", "program": "our DFT code", "energy_above_hull_meV_per_atom": 77, "magnetic_order": "none"}, "run_times": {"this_property": ["Our DFT code, r²SCAN single point with Bader charges (8 atoms, 420 k-points): 53 s on 4 vCPUs (Intel Xeon)."]}}